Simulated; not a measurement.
{"material": "amorphous Ge₄₇S₅₃", "family": "infrared chalcogenide glasses", "design": {"base": "Ge", "second": "S", "second_percent": 53, "third": null, "third_percent": 0, "fourth": null, "fourth_percent": 0}, "nominal_atomic_percent": {"Ge": 47.0, "S": 53.0}, "method": "One cell of this glass, which learned potentials quenched from the melt and DFT then relaxed. One cell's values scatter about the glass's. The melts were cooled under a load, which was chosen to bring six trial glasses near their measured densities. So fast a quench leaves more disorder than a real glass has, and the composition may really crystallise or unmix. VASP then calculated the cells in r²SCAN+rVV10 at one k-point, without spin. A learned potential proposes how the ions follow a strain or a field, and directions in which it slides are pinned. That can leave one cell's modulus a fifth too high. The moduli are Voigt's averages, an upper bound. Neighbours are counted within 0.4 Å of the sum of their covalent radii but not across four-membered rings, and their means are over the atoms. The mean bond length averages each kind of bond's median. The formation energy is from the elements' crystals and molecules, with no correction. The electrons' responses are plain r²SCAN's. The spectrum is of independent electrons on a finer mesh, with the empty bands raised by HSE06's shift. Tauc's line is fitted where α is 100,000 to 400,000 per cm. The index is at 1550 nm, from that spectrum alone. The index leaves out the defects' absorption, below the Tauc gap or under 0.25 eV in r²SCAN. A nearly gapless cell's index can be a fifth from the others'.", "check_against_measurements": {"summary": "Against measurements on chalcogenide films and glasses, this method's mean error, and its root-mean-square error in a change, were: density 3% low and 4% (32 cases, and 1 with no value); Young's modulus 14% low and 20% (32 cases); index 7% high and 11% (18 cases); dielectric constant κ 4% high and 24% (8 cases, and 2 with no value); Tauc gap 22% low and 29% (27 cases). Over amorphous materials of all sorts, they were 1% high and 2% for 50 bond lengths, and 1% high and 13% for 53 coordination numbers. Between like materials the Tauc gap did no better than predicting no change. There were too few cases to judge dielectric constant κ. No formation energy or thermal conductivity was compared.", "properties": {"density": {"bar": "met", "least_change_taken_as_resolved": "10%"}, "Young's modulus": {"bar": "missed, with an error in a change of 20%, against a bar of 13% and 44% for predicting no change", "least_change_taken_as_resolved": "22%"}, "refractive index": {"bar": "missed, with an error in a change of 11%, against a bar of 3.5% and 22% for predicting no change", "least_change_taken_as_resolved": "13%"}, "mean bond length": {"bar": "missed, with an error in a change of 2.7% among films, against a bar of 2% and 22% for predicting no change", "least_change_taken_as_resolved": "4%"}, "mean coordination number": {"bar": "missed, with an error in a change of 13% (15% among films), against a bar of 10% and 69% for predicting no change", "least_change_taken_as_resolved": "17%"}}, "failed": {"Tauc gap, between like materials": "an error in a change of 29%, against a bar of 9% and 24% for predicting no change"}}, "atoms_in_the_cell": {"Ge": 47, "S": 53}, "density_g_per_cm3": 3.458, "youngs_modulus_gpa": 31.219, "mean_coordination": 2.88, "mean_bond_length_angstrom": 2.34, "formation_energy_ev_per_atom": -0.188, "static_dielectric_constant": 15.169, "refractive_index": 2.819, "tauc_gap_ev": 0.844, "bulk_modulus_gpa": 21.344, "shear_modulus_gpa": 12.426, "electronic_dielectric_constant": 7.616, "hse06_gap_between_levels_at_gamma_ev": 1.628, "failures": [], "structure_from_the_learned_potential": {"cubic_cell_side_angstrom": 13.489, "positions_angstrom": {"Ge": [[2.43, 13.142, 9.502], [3.31, 6.19, 6.672], [8.198, 6.637, 7.553], [1.873, 13.247, 4.542], [9.09, 10.453, 4.762], [4.433, 8.932, 1.04], [8.873, 1.565, 12.094], [3.629, 7.017, 3.046], [11.621, 9.736, 8.104], [10.152, 1.283, 0.985], [8.392, 11.866, 9.995], [12.425, 0.331, 5.432], [10.202, 5.14, 10.337], [12.928, 8.582, 12.349], [1.526, 13.471, 2.005], [7.591, 10.724, 1.765], [6.164, 4.783, 4.515], [11.669, 5.728, 8.452], [0.257, 10.889, 7.106], [8.029, 10.078, 7.475], [10.942, 10.251, 12.481], [6.705, 8.034, 10.027], [10.827, 11.918, 9.248], [0.046, 12.394, 13.379], [1.038, 5.29, 4.436], [1.653, 6.037, 10.628], [3.464, 0.01, 12.69], [10.213, 2.667, 10.351], [0.263, 3.114, 9.66], [7.812, 4.365, 1.145], [9.356, 4.222, 5.088], [3.692, 8.388, 12.122], [1.455, 7.754, 6.959], [4.39, 2.631, 9.996], [4.484, 3.132, 3.406], [6.122, 1.828, 0.239], [12.821, 2.655, 2.487], [7.792, 1.528, 5.38], [10.69, 9.067, 2.14], [10.466, 5.637, 0.729], [0.149, 7.177, 8.967], [7.172, 2.021, 8.823], [11.707, 0.613, 8.201], [3.941, 5.159, 10.216], [2.635, 10.558, 11.038], [4.548, 1.231, 6.114], [8.522, 10.528, 12.033]], "S": [[8.519, 8.674, 1.747], [0.167, 11.709, 4.928], [5.435, 3.77, 1.342], [8.046, 5.715, 3.733], [2.224, 2.172, 9.018], [11.632, 3.265, 0.633], [0.395, 7.362, 5.013], [4.491, 11.71, 11.933], [0.898, 1.509, 5.541], [11.236, 10.985, 1.151], [8.096, 5.527, 9.65], [7.259, 3.86, 6.334], [12.866, 3.936, 7.783], [6.619, 0.428, 7.152], [11.76, 0.835, 3.192], [1.388, 2.273, 1.843], [12.264, 1.61, 10.472], [8.461, 2.359, 2.123], [2.668, 8.913, 2.523], [7.389, 3.304, 12.284], [8.997, 8.571, 8.822], [9.502, 11.58, 6.655], [10.342, 6.133, 6.648], [8.486, 12.026, 3.355], [5.858, 1.263, 4.074], [7.151, 8.777, 12.137], [2.266, 9.812, 7.053], [1.428, 0.158, 11.773], [4.063, 2.155, 12.278], [11.428, 12.222, 11.464], [3.642, 12.595, 5.721], [6.587, 11.008, 8.847], [0.433, 12.736, 8.453], [1.158, 10.355, 12.992], [7.373, 9.225, 5.532], [10.936, 9.312, 4.344], [4.83, 5.823, 8.218], [7.802, 12.046, 0.023], [2.268, 5.335, 2.575], [11.997, 7.404, 1.503], [1.882, 7.064, 12.61], [0.419, 4.361, 11.453], [10.81, 6.431, 12.038], [3.716, 13.443, 1.395], [12.57, 4.337, 3.983], [2.331, 4.318, 5.988], [5.349, 6.954, 1.692], [4.796, 6.874, 5.064], [5.091, 6.539, 11.629], [5.468, 10.518, 2.279], [7.432, 0.364, 10.645], [9.556, 2.171, 8.262], [13.199, 9.15, 9.889]]}}, "structure_relaxed_by_dft": {"cubic_cell_side_angstrom": 13.491, "positions_angstrom": {"Ge": [[2.465, 13.126, 9.526], [3.311, 6.157, 6.66], [8.143, 6.599, 7.567], [1.888, 13.146, 4.578], [9.054, 10.422, 4.758], [4.39, 8.976, 1.027], [8.909, 1.731, 12.07], [3.543, 7.032, 3.032], [11.599, 9.709, 8.248], [10.075, 1.311, 0.93], [8.479, 12.004, 10.041], [12.398, 0.197, 5.419], [10.207, 5.181, 10.284], [13.037, 8.649, 12.387], [1.601, 13.383, 2.012], [7.551, 10.745, 1.767], [6.215, 4.799, 4.496], [11.677, 5.756, 8.435], [0.232, 10.828, 7.165], [8.023, 10.149, 7.482], [10.93, 10.196, 12.414], [6.436, 8.591, 9.834], [10.918, 12.0, 9.3], [0.097, 12.434, 13.372], [1.027, 5.23, 4.45], [1.685, 5.979, 10.617], [3.577, 0.056, 12.679], [10.275, 2.724, 10.289], [0.275, 3.079, 9.629], [7.745, 4.612, 1.052], [9.42, 4.385, 5.069], [3.737, 8.363, 12.086], [1.455, 7.682, 6.985], [4.395, 2.616, 9.926], [4.461, 3.088, 3.427], [6.308, 1.903, 0.461], [12.829, 2.566, 2.547], [7.848, 1.481, 5.393], [10.555, 8.885, 2.097], [10.348, 5.434, 0.586], [0.164, 7.152, 9.005], [7.216, 2.096, 8.811], [11.793, 0.635, 8.156], [3.985, 5.151, 10.177], [2.749, 10.59, 11.017], [4.587, 1.256, 6.106], [8.504, 10.606, 12.047]], "S": [[8.368, 8.652, 1.67], [0.197, 11.576, 4.947], [5.227, 3.757, 1.358], [8.062, 5.917, 3.855], [2.185, 2.146, 8.904], [11.655, 3.219, 0.665], [0.39, 7.318, 5.023], [4.594, 11.727, 11.937], [0.864, 1.397, 5.555], [11.291, 10.759, 1.159], [8.11, 5.428, 9.599], [7.371, 3.792, 6.258], [12.88, 3.962, 7.765], [6.633, 0.438, 7.175], [11.754, 0.728, 3.182], [1.4, 2.204, 1.898], [12.285, 1.595, 10.489], [8.43, 2.572, 2.037], [2.569, 8.919, 2.445], [7.422, 3.462, 12.347], [8.82, 8.599, 8.899], [9.588, 11.522, 6.647], [10.346, 6.257, 6.657], [8.467, 12.018, 3.375], [5.909, 1.259, 4.049], [7.002, 8.952, 12.019], [2.244, 9.752, 7.127], [1.496, 0.193, 11.813], [4.231, 2.138, 12.201], [11.341, 12.309, 11.558], [3.689, 12.587, 5.763], [6.605, 11.115, 8.918], [0.435, 12.6, 8.594], [1.238, 10.407, 12.941], [7.274, 9.294, 5.578], [10.825, 9.19, 4.312], [4.875, 5.691, 8.128], [7.821, 12.123, 0.069], [2.231, 5.297, 2.569], [11.695, 7.011, 1.716], [1.903, 7.068, 12.573], [0.464, 4.294, 11.451], [10.878, 6.393, 12.015], [3.803, 0.016, 1.394], [12.574, 4.21, 4.085], [2.34, 4.273, 5.99], [5.269, 6.973, 1.671], [4.681, 6.984, 5.039], [5.128, 6.553, 11.551], [5.426, 10.532, 2.313], [7.436, 0.454, 10.709], [9.625, 2.121, 8.215], [13.307, 9.141, 9.979]]}}, "run_times": ["melt and quench on a learned NEP in LAMMPS, and an anneal on PET-MAD-S 1.6, 6 runs (100 atoms): 1,607 to 1,639 s each on 4 vCPUs (AMD EPYC).", "r²SCAN+rVV10 relaxation in VASP, 6 runs (100 atoms): 369 to 1,785 s each on 16 vCPUs (AMD EPYC, Intel Xeon).", "r²SCAN response to a field in VASP, 4 runs (100 atoms): 1,000 to 2,429 s each on 16 vCPUs (AMD EPYC, Intel Xeon).", "r²SCAN+rVV10 force constants in VASP, 4 runs (100 atoms): 405 to 638 s each on 16 vCPUs (AMD EPYC, Intel Xeon).", "r²SCAN+rVV10 elastic constants in VASP, 6 runs (100 atoms): 585 to 850 s each on 16 vCPUs (AMD EPYC, Intel Xeon).", "HSE06 levels in VASP, 4 runs (100 atoms): 92 to 110 s each on 16 vCPUs (AMD EPYC, Intel Xeon).", "r²SCAN optical spectrum in VASP, 4 runs (100 atoms): 360 to 584 s each on 16 vCPUs (AMD EPYC, Intel Xeon)."]}